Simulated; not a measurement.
{"formula": "AuIn2S", "space_group": "R-3m", "property": "Bader charges", "method": {"name": "r²SCAN, with Bader's analysis of the density", "program": "our DFT code", "known_error": "In our tests on over 100 crystals, our DFT code's and VASP's mean charges of an element differed by 0.01 e in the median, and by about 0.3 e at most, in perchlorates, where our DFT code's match a calculation with all the electrons."}, "notes": ["A Bader charge is not an oxidation state: in a salt it's usually smaller, and in an alloy it also counts how the atoms share the space.", "Our own script averages the atoms' charges, and gives any maximum of the density on a bond between two like atoms of a non-metal or metalloid to those atoms.", "Electrons between the atoms, as in an electride, count as an atom's unless the density has a maximum there.", "The values leave out spin–orbit coupling."], "values": {"mean_charges_e": {"Au": -0.79, "In": 0.93, "S": -1.07}, "mean_basin_volumes_Å3": {"Au": 26.0, "In": 18.5, "S": 24.4}}, "structure": {"cell": {"a": 3.756, "c": 21.487}, "sites": [["Au", "3a", 0, 0, 0], ["In", "6c", 0, 0, 0.2491], ["S", "3b", 0, 0, 0.5]], "relaxed_in": "r²SCAN", "starting_structure": "a calculated one from the Alexandria database"}, "ground_state": {"method": "r²SCAN", "program": "our DFT code", "energy_above_hull_meV_per_atom": 63, "magnetic_order": "none"}, "run_times": {"this_property": ["Our DFT code, r²SCAN single point with Bader charges (4 atoms, 2,916 k-points): 19 s on 4 vCPUs (AMD EPYC)."]}}